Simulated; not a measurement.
{"formula": "CuCoO2", "space_group": "R-3m", "property": "orbital make-up of the electronic states", "method": {"name": "r²SCAN+U (U = 2.3 eV on Co), with Löwdin's projections of the states", "program": "our DFT code", "known_error": "In our tests on eleven compounds of Cr to Ni, VASP's U, which acts on other orbitals than our DFT code's, gave the d states 1 to 9 points more of the valence edge, in one made the lowest empty state another band's, and moved the d states' centre up by up to 0.4 eV and the anion's p down by up to 0.6 in the five where those were compared, while another choice of orbitals often changes a share by 10 to 60% of itself."}, "notes": ["Our DFT code projects the states on free atoms' orbitals, made orthogonal by Löwdin's method, and our own script averages over energy, so counts and shares are approximate.", "A shell's centre is the mean energy of the middle 80% of its filled states, over all its element's atoms, and its marks are the means around their 10% and 90% points. Its count includes its share of the bonds, so a formally empty shell has one too.", "What a shell has below the lowest energy that is counted, as in the 2s bands of N, O and F, is left out, so its count can be short.", "Energies are from the valence-band top, and states are counted down to −12 eV. A shell may have gaps between its marks, so its centre is a mean and needn't be a level. Weight in a distant band can pull a mark far out, and the centre too.", "The U lowers the filled states of the shell that it acts on and raises the empty ones, so these figures depend on its size.", "The shares of the highest filled and the lowest empty state are means over any states that are degenerate with them. Those within 0.3 eV can differ, since a flatter band nearby can outweigh that state.", "The rest of the states lies in shells that aren't named, such as most elements' outer s, or in no orbital, as between the atoms. Most metals' empty p shells aren't projected on, so their neighbours' counts and shares take in part of that weight.", "The remaining notes are on the crystal's structure and ground state.", "r²SCAN+U puts Cu's and Ag's filled d levels too high, so such a compound's gap is typically 0.8 to 1.5 eV too narrow, and can close."], "caution": "The crystal's structure or ground state is in some doubt; see the notes after the results.", "values": {"filled_shells": {"Cu 3d": {"electrons_per_atom": 9.6, "centre_eV": -1.78, "lower_mark_eV": -3.7, "upper_mark_eV": -0.8}, "Co 3d": {"electrons_per_atom": 7.2, "centre_eV": -2.93, "lower_mark_eV": -6.3, "upper_mark_eV": -1.5}, "O 2p": {"electrons_per_atom": 5.0, "centre_eV": -4.98, "lower_mark_eV": -7.3, "upper_mark_eV": -1.7}}, "shares_within_0.3_eV_of_the_valence_band_top_percent": {"Cu 3d": 68, "O 2p": 14, "Co 3d": 7, "the rest": 11}, "shares_within_0.3_eV_of_the_conduction_band_bottom_percent": {"Co 3d": 62, "O 2p": 8, "Cu 3d": 7, "the rest": 22}, "shares_of_the_highest_filled_state_percent": {"Cu 3d": 65, "O 2p": 16, "Co 3d": 10, "the rest": 9}, "shares_of_the_lowest_empty_state_percent": {"Co 3d": 64, "Cu 3d": 9, "O 2p": 4, "the rest": 23}}, "structure": {"cell": {"a": 2.837, "c": 16.889}, "sites": [["Cu", "3a", 0, 0, 0], ["Co", "3b", 0, 0, 0.5], ["O", "6c", 0, 0, 0.1088]], "relaxed_in": "r²SCAN+U (U = 2.3 eV on Co)", "starting_structure": "a calculated one from the Materials Project"}, "ground_state": {"method": "r²SCAN+U", "program": "our DFT code", "energy_above_hull_meV_per_atom": 0, "magnetic_order": "none"}, "notes_on_the_results": {"notes": ["The remaining notes are on the crystal's structure and ground state.", "One compound that might be among its lowest competing phases, Cu₅Co₁₉O₃₂ (structure by analogy, space group R3m, with 56 atoms in its primitive cell), went uncalculated, so the energy above the hull may be too low."]}, "run_times": {"this_property": ["Our DFT code, r²SCAN+U single point with density of states (4 atoms, 10×10×10 k-mesh, 23×23×23 k-mesh for the density of states): 50 s on 4 vCPUs (Intel Xeon)."]}}